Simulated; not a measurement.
{"formula": "La2Rh3GaGe4", "space_group": "P-4m2", "property": "plasma frequency and Fermi velocity", "method": {"name": "r²SCAN", "program": "The DFT code and BoltzTraP2 26.3.1", "known_error": "In our tests on 28 metals, its plasma frequencies missed the measured ones by 13% in the median and were mostly too high, most of all in the magnets Fe and FeSn, at 1.7 and 2.6 times the measured."}, "notes": ["BoltzTraP2 interpolated the bands from 660 irreducible k-points. The sums over the Fermi surface are at 300 K, without spin–orbit coupling. The plasma frequency is Drude's, unscreened. All electrons are taken to have one mean free path λ, which isn't calculated. Correlations that make electrons heavier are left out."], "structure": {"cell": {"a": 4.31, "c": 10.23}, "sites": [["La", "2g", 0, 0.5, 0.2563], ["Rh", "1a", 0, 0, 0], ["Rh", "2g", 0, 0.5, 0.6199], ["Ga", "1b", 0.5, 0.5, 0], ["Ge", "1c", 0.5, 0.5, 0.5], ["Ge", "1d", 0, 0, 0.5], ["Ge", "2g", 0, 0.5, 0.8594]], "relaxed_in": "r²SCAN", "starting_structure": "a calculated one from the Alexandria database"}, "values": {"plasma_frequency_eV": 4.19, "rms_fermi_velocity_1e5_m_per_s": 4.93, "resistivity_times_mean_free_path_1e-16_ohm_m2": 14.6, "lowest_plasma_frequency_eV": 2.53, "highest_plasma_frequency_eV": 4.8, "resistivity_times_mean_free_path_along_best_axis_1e-16_ohm_m2": 11.5, "resistivity_times_mean_free_path_along_worst_axis_1e-16_ohm_m2": 31.7}, "ground_state": {"method": "r²SCAN", "program": "dft", "energy_above_hull_meV_per_atom": 57, "magnetic_order": "none"}, "notes_on_the_results": {"notes": ["The plasma frequency is 4.80 eV in the ab plane and 2.53 along c, with a root mean square of 4.19. On their own k-mesh, these sums have 0.52 states per eV and atom at the Fermi level.", "The resistivity times λ is 11.5 × 10⁻¹⁶ Ω m² in the ab plane and 31.7 along c, with a harmonic mean of 14.6."]}, "run_times": {"this_property": ["r²SCAN single point with band energies (10 atoms, 256 k-points, bands at 50 k-points): 27 s on 4 vCPUs (AMD EPYC).", "r²SCAN single point with band energies, 6 runs (10 atoms, 256 k-points): from 14 s (bands at 126 k-points) to 39 s (bands at 320 k-points) on 16 vCPUs (AMD EPYC), summing to 2.6 min.", "BoltzTraP2, band interpolation and Boltzmann transport, 4 runs (10 atoms, 7 bands): from 4 s (50 irreducible k-points) to 6 s (660 irreducible k-points) on 4 vCPUs (AMD EPYC), summing to 19 s.", "Together these used 45 vCPU-minutes."]}}